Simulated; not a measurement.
{"formula": "AgCoS2", "space_group": "R3m", "property": "lattice thermal conductivity", "of": {"temperature_K": 300}, "method": {"name": "harmonic phonons by finite displacements in r²SCAN", "program": "Our DFT code for the forces and phonopy 4.13 for the interpolation, with our own scripts for the force constants and sums", "known_error": "In our tests of r²SCAN, 11 of 136 crystals with a measured structure had an imaginary mode, and in 7 crystals whose lowest mode was at 20i to 73i cm⁻¹, VASP's lay within 9 cm⁻¹ of it."}, "notes": ["Wavevectors q are in the reciprocal axes of the conventional cell.", "The remaining notes are on the crystal's structure and ground state.", "r²SCAN puts Cu's and Ag's filled d levels too high, so such a compound's gap is typically 0.6 to 1.1 eV too narrow, and can close."], "values": {"conductivity_W_per_m_K": null}, "structure": {"cell": {"a": 3.365, "c": 20.04}, "sites": [["Ag", "3a", 0, 0, 0], ["Co", "3a", 0, 0, 0.156], ["S", "3a", 0, 0, 0.4295], ["S", "3a", 0, 0, 0.8791]], "relaxed_in": "r²SCAN", "starting_structure": "a calculated one from the Alexandria database"}, "ground_state": {"method": "r²SCAN", "program": "our DFT code", "energy_above_hull_meV_per_atom": 45, "magnetic_order": "none"}, "notes_on_the_results": {"notes": ["No conductivity was calculated, since the Boltzmann equation needs every phonon to be real.", "There are imaginary modes at 6 of the 8 wavevectors that were calculated. The lowest calculated mode is 20i cm⁻¹ at q = (1/4, 1/4, 3/2). It has 100% of its kinetic energy on Ag, and moves the atoms mostly perpendicular to c. Ag moves furthest. So the crystal would probably distort at 0 K, unless zero-point motion prevents it. Heat can make such a structure stable, which harmonic phonons can't show.", "The remaining notes are on the crystal's structure and ground state.", "The crystal lies 45 meV per atom above another structure of this formula, one from OQMD in space group R-3m."]}, "run_times": {"this_property": ["Our DFT code, r²SCAN single point, 9 runs (4 atoms, 800 k-points): 18 to 45 s each on 4 vCPUs (Intel Xeon), summing to 6.0 min.", "Our DFT code, r²SCAN single point, 48 runs: from 9 s (8 atoms, 400 k-points) to 79 s (16 atoms, 200 k-points) on 16 vCPUs, summing to 20 min.", "Our DFT code, r²SCAN DFPT permittivity and Born charges with their ground state (4 atoms, 432 k-points, 864-point k-mesh for the density and further k-points of its own for the field's response): 81 s on 4 vCPUs (Intel Xeon).", "phonopy, phonon spectrum and thermal properties from given force constants (4 atoms): 2 s on 4 vCPUs (AMD EPYC).", "phonopy, phonon density of states from given force constants (4 atoms): 2 s on 4 vCPUs (AMD EPYC).", "Together these used 5.8 vCPU-hours."]}}